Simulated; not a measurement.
{"formula": "ZrPdCu4", "space_group": "F-43m", "property": "plasma frequency and Fermi velocity", "method": {"name": "r²SCAN", "program": "The DFT code and BoltzTraP2 26.3.1", "known_error": "In our tests on 28 metals, its plasma frequencies missed the measured ones by 13% in the median and were mostly too high, most of all in the magnets Fe and FeSn, at 1.7 and 2.6 times the measured."}, "notes": ["BoltzTraP2 interpolated the bands from 1440 irreducible k-points. The sums over the Fermi surface are at 300 K, without spin–orbit coupling. The plasma frequency is Drude's, unscreened. All electrons are taken to have one mean free path λ, which isn't calculated. Correlations that make electrons heavier are left out."], "structure": {"cell": {"a": 6.862}, "sites": [["Zr", "4a", 0, 0, 0], ["Pd", "4c", 0.25, 0.25, 0.25], ["Cu", "16e", 0.6243, 0.6243, 0.6243]], "relaxed_in": "r²SCAN", "starting_structure": "a calculated one from the Open Quantum Materials Database"}, "values": {"plasma_frequency_eV": 2.89, "rms_fermi_velocity_1e5_m_per_s": 4.08, "resistivity_times_mean_free_path_1e-16_ohm_m2": 26.0}, "ground_state": {"method": "r²SCAN", "program": "dft", "energy_above_hull_meV_per_atom": 0, "magnetic_order": "none"}, "notes_on_the_results": {"notes": ["On their own k-mesh, these sums have 0.26 states per eV and atom at the Fermi level."]}, "run_times": {"this_property": ["r²SCAN single point with band energies, 7 runs (6 atoms, 8×8×8 k-mesh): from 10 s (bands at 45 k-points) to 26 s (bands at 320 k-points) on 4 vCPUs (AMD EPYC), summing to 2.5 min.", "r²SCAN single point with band energies, 3 runs (6 atoms, 8×8×8 k-mesh): from 13 s (bands at 720 k-points) to 17 s (bands at 560 k-points) on 16 vCPUs (AMD EPYC), summing to 46 s.", "BoltzTraP2, band interpolation and Boltzmann transport, 5 runs (6 atoms, 3 bands): from 7 s (45 irreducible k-points) to 42 s (1,440 irreducible k-points) on 4 vCPUs (AMD EPYC), summing to 76 s.", "Together these used 27 vCPU-minutes."]}}